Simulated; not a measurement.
{"formula": "Sr4As2Te", "space_group": "Fd-3m", "property": "surface energy and band edges", "of": {"face": "(1 0 0)", "terminations": ["half a plane of Te, with 2 Sr at 1.43 Å beneath it as cut", "half a plane of Te, with 2 Sr at 1.43 Å beneath it as cut"]}, "method": {"name": "r²SCAN+rVV10 on a slab, with HSE06 for the band edges that are marked so", "program": "dft", "known_error": "In our tests on ten faces, ionisation energies were on average 0.4 eV off in HSE06 and 0.8 in r²SCAN, and up to 1.1 and 1.7 too low (MgO), and seven faces' affinities 0.3 and 0.4 eV off on average, and up to 0.9 and 1.2; the surface energy is untested."}, "notes": ["The band edges are the crystal's own, and leave out the face's states in the gap, which either side may hold.", "The cut leaves half of one plane on each side, and a face that ends in a whole plane can have very different values.", "The cut breaks 4.6 Sr–As (3.10 Å) and 2.3 Sr–Te (3.24 Å) bonds per nm², for the two new faces together.", "The slab's two sides end in the same planes, but their atoms may lie differently, so its energy and stress are their means, and any pair of numbers has one for each.", "The slab is bare and stoichiometric. A learned potential (PET-OMat) chose its cut and starting positions, from which r²SCAN+rVV10 relaxed it, with its middle held. A reconstruction may have been missed.", "The values leave out spin–orbit coupling.", "The remaining notes are on the crystal's structure and ground state.", "The gap in r²SCAN+rVV10 is typically 20 to 30% too narrow, by our tests."], "caution": "Some of these results are doubtful; see the notes after them.", "structure": {"origin_choice": 2, "cell": {"a": 13.2}, "sites": [["Sr", "32e", 0.2333, 0.2333, 0.2333], ["As", "16c", 0, 0, 0], ["Te", "8b", 0.375, 0.375, 0.375]], "relaxed_in": "r²SCAN+rVV10", "starting_structure": "a calculated one from the Alexandria database", "slab": {"atoms": 84, "thickness_A": 19.8, "surface_cell": {"a": 9.33, "b": 18.67, "gamma": 90.0}}}, "values": {"mean_surface_energy_J_per_m2": 0.51, "ionisation_energy_eV": [3.95, 3.96], "electron_affinity_eV": [2.45, 2.46], "ionisation_energy_hse06_eV": [4.16, 4.18], "electron_affinity_hse06_eV": [2.29, 2.31], "filled_surface_states_above_valence_top_eV": 0.33, "empty_surface_states_below_conduction_bottom_eV": 0.15, "mean_tensile_surface_stress_averaged_over_directions_N_per_m": 0.3, "outer_atoms_move_out_from_slab_middle_A": [{"Te": -0.99}, {"Te": -1.76}]}, "ground_state": {"method": "r²SCAN+rVV10", "program": "dft", "energy_above_hull_meV_per_atom": 102, "magnetic_order": "none"}, "notes_on_the_results": {"notes": ["Relaxing forms new Sr–Te bonds of 3.33 Å in place of severed ones.", "It moves Te atoms by up to 3.0 Å, so the values are of a face that has rearranged, and may no longer end as it was cut.", "The surface energy isn't converged with thickness: a thinner slab gives 0.64 J/m².", "Another cut of this face, which the learned potential puts about as low or lower, wasn't calculated to the end or failed a check.", "The remaining notes are on the crystal's structure and ground state.", "The crystal's relaxation began in space group I4_1/amd with 14 atoms in the primitive cell, and ended within 0.03 Å of the higher symmetry of space group Fd-3m."]}, "run_times": {"this_property": ["The learned potential PET-OMat, first guess at the structure, which DFT may not use (14 atoms): 8 s on 4 vCPUs (AMD EPYC).", "The learned potential PET-OMat, screening and relaxations of candidate slabs, 3 runs (at most 128 atoms): from 1.9 min (1 face) to 8.4 min (7 faces) on 16 vCPUs (AMD EPYC), summing to 13 min.", "r²SCAN+rVV10 single point, 22 runs: from 17 s (14 atoms, 324 k-points) to 9.1 min (70 atoms, 30 k-points, cell with vacuum) on 16 vCPUs, summing to 54 min.", "r²SCAN+rVV10 single point, 4 runs (14 atoms): from 25 s (36 k-points) to 71 s (72 k-points) on 4 vCPUs (Intel Xeon), summing to 2.9 min.", "r²SCAN+rVV10 relaxation in a fixed cell, 6 runs (cell with vacuum): from 54 s (56 atoms, 2 k-points, 5 steps) to 18 min (84 atoms, 6 k-points, 22 steps) on 16 vCPUs (Intel Xeon), summing to 44 min.", "r²SCAN+rVV10 single point with band energies, 2 runs (84 atoms, cell with vacuum): 5.9 min (6 k-points, bands at 10 k-points) and 11 min (24 k-points, bands at 14 k-points) on 16 vCPUs (Intel Xeon).", "r²SCAN+rVV10 single point with band energies (14 atoms, 16 k-points, bands at 1 k-point): 14 s on 4 vCPUs (Intel Xeon).", "HSE06 single point with band energies (14 atoms, 16 k-points, bands at 1 k-point): 32 s on 16 vCPUs (Intel Xeon).", "HSE06 single point, 2 runs (56 atoms, cell with vacuum): 2.5 min (2 k-points) and 16 min (6 k-points) on 16 vCPUs (Intel Xeon).", "Together these used 39 vCPU-hours.", "These runs were for 7 cuts of its faces together."]}}